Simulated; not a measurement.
{"formula": "C9H19BN4O5", "space_group": "Cc", "property": "refractive index and optical absorption", "method": {"name": "r²SCAN+rVV10 by independent particles, moved to HSE06's gap, without excitons, local fields, phonons or spin–orbit coupling", "program": "dft", "known_error": "In our tests on three crystals of molecules or rare-gas atoms the refractive index was 6 to 9% too high, partly because their relaxed cells are denser than the measured ones."}, "notes": ["The onsets rest on HSE06's gap, which is too narrow in such crystals, and leave out excitons, which lower a real edge and so take back much of that error, or reverse it. In our two tests, that gap lay 0.3 and 0.4 eV above the measured edge of absorption.", "Coordinates of k are in the reciprocal axes of the conventional cell.", "The remaining notes are on the crystal's structure and ground state.", "In a crystal of molecules, the gap in r²SCAN+rVV10 was typically 35 to 45% narrower than by G₀W₀ in our tests."], "values": {"refractive_index_at_long_wavelengths": 1.61, "electronic_permittivity": 2.6, "refractive_index_at_589_nm": 1.63, "refractive_index_at_589_nm_by_polarisation": {"nearly perpendicular to the bc plane": 1.6, "along b": 1.61, "at 5° from c": 1.66}, "birefringence_at_long_wavelengths": 0.057, "birefringence_at_589_nm": 0.059, "abbe_number": 75, "onset_of_direct_absorption_at_1_per_μm_eV": 6.22, "onset_above_band_gap_eV": 0.42, "onset_of_direct_absorption_at_10_per_μm_eV": 8.68, "direct_absorption_at_589_nm_per_μm": 0, "efficiency_of_an_ideal_solar_cell_0.5_μm_thick_by_direct_absorption_percent": 0.0}, "structure": {"cell": {"a": 8.326, "b": 14.86, "c": 9.477, "beta": 97.36}, "sites": [["C", "4a", 0, 0.0568, 0], ["C", "4a", 0.0441, 0.3482, 0.5963], ["C", "4a", 0.0574, 0.3756, 0.4434], ["C", "4a", 0.2082, 0.2164, 0.5699], ["C", "4a", 0.2223, 0.2436, 0.4169], ["C", "4a", 0.2428, 0.1594, 0.3309], ["C", "4a", 0.3361, 0.3562, 0.6534], ["C", "4a", 0.3514, 0.3843, 0.5011], ["C", "4a", 0.4064, 0.0729, 0.8851], ["H", "4a", 0.0119, 0.0362, 0.8918], ["H", "4a", 0.0346, 0.4078, 0.662], ["H", "4a", 0.0647, 0.2417, 0.9344], ["H", "4a", 0.1071, 0.0951, 0.0417], ["H", "4a", 0.1009, 0.1748, 0.5742], ["H", "4a", 0.1503, 0.1101, 0.3485], ["H", "4a", 0.2063, 0.3123, 0.9757], ["H", "4a", 0.1818, 0.2792, 0.7672], ["H", "4a", 0.2164, 0.4598, 0.0347], ["H", "4a", 0.2326, 0.1759, 0.2185], ["H", "4a", 0.3181, 0.1814, 0.6156], ["H", "4a", 0.3025, 0.1178, 0.88], ["H", "4a", 0.3222, 0.4153, 0.7194], ["H", "4a", 0.3621, 0.1307, 0.3648], ["H", "4a", 0.3896, 0.0166, 0.9558], ["H", "4a", 0.4178, 0.0467, 0.7797], ["H", "4a", 0.4411, 0.3166, 0.6965], ["H", "4a", 0.4398, 0.1958, 0.0991], ["H", "4a", 0.489, 0.5027, 0.5654], ["B", "4a", 0.2336, 0.378, 0.2132], ["O", "4a", 0.0885, 0.3197, 0.2163], ["O", "4a", 0.177, 0.2572, 0.9181], ["O", "4a", 0.2164, 0.46, 0.3001], ["O", "4a", 0.2518, 0.3996, 0.0708], ["O", "4a", 0.3804, 0.327, 0.273], ["N", "4a", 0.0733, 0.2927, 0.3602], ["N", "4a", 0.1912, 0.2982, 0.656], ["N", "4a", 0.2024, 0.4346, 0.4448], ["N", "4a", 0.3682, 0.3014, 0.4175]], "relaxed_in": "r²SCAN+rVV10", "starting_structure": "a measured one from the Crystallography Open Database"}, "ground_state": {"method": "r²SCAN+rVV10", "program": "dft", "energy_above_hull_meV_per_atom": 266, "magnetic_order": "none"}, "notes_on_the_results": {"notes": ["Every transition is moved up by 1.23 eV, which makes the least direct gap 5.83 eV, as in HSE06. The band gap in HSE06 is 5.80 eV, and without phonons nothing is absorbed between the two.", "The transition across r²SCAN+rVV10's least direct gap, at a point near k = (0.08, 0, −0.33), is weak: its Kane energy 2|p|²/m is 0.02 eV, as a mean over polarisations. That is summed over the 2 transitions within about 0.03 eV of the lowest. No transition at that point up to 3.0 eV higher has a mean Kane energy of 1 eV.", "Direct absorption that is under 1 per μm, but can still matter in a thick piece, begins at the least direct gap of 5.83 eV.", "Some polarisation reaches 1 per μm at 6.13 eV, and at 6.38 eV all of them do, a spread of 0.25 eV. The first polarisation lies nearly perpendicular to the bc plane and the last along c, 82° apart."]}, "run_times": {"this_property": ["HSE06 single point with band energies (76 atoms, 12 k-points, bands at 4 k-points): 54 s on 16 vCPUs (Intel Xeon).", "r²SCAN+rVV10 single point with independent-particle optics (76 atoms, 36 k-points, 267 bands, k·p interpolation between the k-points): 1.7 min on 16 vCPUs (Intel Xeon).", "r²SCAN+rVV10 single point with independent-particle optics (76 atoms, 36 k-points, 1 k-point for the optics, 113 empty bands): 48 s on 16 vCPUs (AMD EPYC).", "Together these used 55 vCPU-minutes."]}}